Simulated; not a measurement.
{"film": "amorphous AlN", "guest": "Cd", "charge": "0", "method": "Plane-wave PAW DFT in our DFT code, at Γ, in fixed periodic cells with one added atom of the guest. Many starts were proposed by a learned potential, and r²SCAN found every structure here, with a cutoff of 330 eV, coarse grids and a held total spin. Energies are single points at those structures, with a free spin and the program's search for lower electronic states, in r²SCAN, r²SCAN+rVV10 and PBEsol at 570 eV, and in HSE06 and DD-PBE0 at 510 eV. (The cutoffs are smooth, and the program's warnings quote their upper ends, 10% higher.) Another method may prefer another site, spin or path than r²SCAN's. DD-PBE0 is PBE0 with 1/ε∞ of exact exchange, here 0.23. A full shell with a wide gap was tested for a magnetic state only in r²SCAN. There is no spin–orbit coupling, and no thermal or zero-point term. A cell's highest filled and lowest empty Kohn–Sham levels are given where they lie at the guest, shifted for its images, which can put them outside the gap.", "cells": "The film is modelled by 6 periodic cells, with no surface, which were chosen from 12 for a low energy and a wide gap. First the learned potential PET-MAD-S 1.6 quenched them from the melt at a median rate of about 100 K/ps, with springs to keep hot anions from pairing. r²SCAN, in an earlier build of our DFT code, then aged each by keeping whichever of over 100 local disturbances lowered it, and r²SCAN+rVV10 relaxed it to zero stress. This record uses 3 of them.", "check_against_measurements": "This film and charge haven't been checked. In the method's main check, which it missed, singly charged ions' barriers in SiO₂ and As₂Se₃ were about a quarter too low. Six looser comparisons were from 56% too low to 31% too high, and four disputed or doubtful measurements were missed by factors of 2 to 9.", "known_errors": "Cells' barriers scatter by a median 21% of their mean. A missed chain leaves a barrier too high, and a missed site too low. Searched twice as hard from another seed, 11 barriers under 2.8 eV moved by a mean of 7% (37% at worst). Higher ones are usually too high: 11 moved by a mean of 12% (39% at worst), mostly downwards. The RPA, at r²SCAN's structures, differed from 113 full shells' barriers by a mean of 4%, and VASP's r²SCAN from 14 barriers by 1%. In cells four times as large, 9 barriers at charge +1 moved by a mean of 1.4%, and 3 other saddles weren't found again. Real films have rarer and deeper traps, and other defects, than a few small cells do.", "film_alone": {"atoms_in_a_cell": {"Al": 54, "N": 54}, "density_g_per_cm3": 3.11, "r²SCAN_permittivity_at_Γ_as_a_median_of_three_cells": {"static": 9.71, "optical": 4.26}, "gap_at_Γ_eV": {"r²SCAN": 2.81, "r²SCAN+rVV10": 2.77, "PBEsol": 2.27, "HSE06": 3.54, "DD-PBE0": 4.12}}, "definitions": "A cell's barrier is the highest top on the lowest chain of hops found that takes the guest from its lowest site to a site at least 10 Å away, and counts from the lowest site. The search, in r²SCAN, pulled the guest from the low sites in many directions, ran elastic bands between some of them, converged the saddles that mattered, and relaxed to both sides of each. The other methods were run only at the first site and r²SCAN's one or two highest tops, so they can miss their own highest. It's that atom's own barrier, with no field and no other defect. The charge is the whole cell's, and the barrier has no correction for its images. The film's strain energy is that of its atoms as they stand, with the guest taken away, over the untouched film. Its lasting change compares the last site with the first, each emptied and relaxed. Two of the film's atoms count as bonded up to 0.33 Å over their covalent radii's sum, unless both are Si, Ge, B or P and they share two or more N, O or C neighbours. A bond is listed as broken or made only if their distance also changes by over 0.5 Å, and a metal's contacts with metals, Si or Ge aren't listed.", "this_charge's_mean_energy_over_the_stablest_at_mid-gap_eV": {"r²SCAN": 0.0, "HSE06": 0.07}, "mean_barrier_eV": {"r²SCAN": 3.45, "r²SCAN+rVV10": 3.46, "PBEsol": 3.33, "HSE06": 3.45, "DD-PBE0": 3.46}, "methods_spread_percent_of_r²SCAN's": 4, "methods_agree_on_the_cells'_order": false, "rates": {"about": "log₁₀ of the rate a second of such a move, from each method's mean barrier, with an assumed prefactor of 10¹³ a second, no field, and the film and the charge unchanged. An error of 0.2 eV is 1.5 powers of ten at 400 °C.", "100 °C": {"r²SCAN": -33.6, "r²SCAN+rVV10": -33.7, "PBEsol": -32.0, "HSE06": -33.6, "DD-PBE0": -33.7, "r²SCAN's_slowest_and_fastest_cells": [-38.4, -24.9]}, "400 °C": {"r²SCAN": -12.8, "r²SCAN+rVV10": -12.9, "PBEsol": -11.9, "HSE06": -12.8, "DD-PBE0": -12.9, "r²SCAN's_slowest_and_fastest_cells": [-15.5, -8.0]}}, "by_cell": {"cell 1": {"search": "11 paths that a learned potential proposed, 410 pulls and 24 bands met 119 sites and 54 converged saddles, in 13,867 force calls, of which the last 4,895 gained little or nothing.", "barrier_eV": {"r²SCAN": 3.81, "r²SCAN+rVV10": 3.78, "PBEsol": 3.52, "HSE06": 3.9, "DD-PBE0": 3.88}, "r²SCAN": {"lowest_site": {"film's_bonds_changed": {"broken": {"Al–N": 4}, "made": {"Al–N": 4}}, "neighbours_Å": "N 2.19, N 2.26, Al 2.54, Al 2.85", "guest's_Bader_charge_e": -0.09, "cell's_moment_μB": 0, "highest_filled_level": {"over_the_film's_valence_edge_eV": 0.84, "share_on_the_guest": 0.25}, "film's_strain_energy_eV": 3.57, "atoms_within_3.6_Å_of_the_guest_xyz": "N 1.87 -0.92 0.68; N -1.69 -0.22 1.49; Al 0.01 2.39 -0.85; Al -2.50 -1.32 0.26; Al 0.61 -0.77 -2.68; Al 1.63 -0.46 2.37; N -1.36 -2.82 0.14; N -2.83 -0.51 -1.42; Al 2.19 -2.37 -0.39; Al -2.16 1.01 -2.23; N 1.10 -2.44 -1.95; N -1.77 2.52 -1.24; N 0.34 -1.78 2.81; Al 0.06 -3.10 1.47; Al 3.45 -0.14 0.24; N 0.63 3.38 0.57; N -0.79 0.33 -3.38; Al -1.27 -0.95 3.15; Al 2.33 2.56 0.97"}, "highest_top": {"distance_from_the_lowest_site_Å": 7.2, "film's_bonds_changed_since_then": {"broken": {"Al–N": 6}, "made": {"Al–N": 5}}, "neighbours_Å": "N 2.07, N 2.25, Al 2.41, N 2.53, Al 2.58, N 2.58, N 2.62, Al 2.65", "cell's_moment_μB": 0, "film's_strain_energy_eV": 5.04, "atoms_within_3.6_Å_of_the_guest_xyz": "N 1.50 1.16 0.82; N -0.85 -0.91 -1.87; Al 0.00 -2.31 -0.70; N 1.34 -1.98 0.83; Al -1.66 0.74 -1.82; N -0.35 2.14 -1.40; N -2.44 0.96 -0.06; Al -2.28 -0.34 1.30; Al 1.47 2.07 -0.89; N -1.71 -2.04 0.70; Al 2.39 -0.43 1.31; Al -1.51 2.72 0.04; N 1.66 -1.93 -1.86; Al 0.78 2.08 2.27; N 2.57 0.98 -2.05; N -0.87 2.92 1.82"}, "hops": [{"top_eV": 3.42, "neighbours_at_the_top_Å": "N 2.22, Al 2.33, N 2.60, N 2.62, Al 2.63, N 2.68, Al 2.80", "next_site_eV": 2.68, "neighbours_there_Å": "N 2.26, Al 2.38, N 2.45, Al 2.61, Al 2.65, N 2.67, Al 2.76, Al 2.80, Al 3.10", "guest_moves_Å": 2.5, "film's_largest_move_Å": 2.1}, {"top_eV": 2.95, "neighbours_at_the_top_Å": "N 2.20, Al 2.40, N 2.62, Al 2.78, Al 2.89, Al 3.14, Al 3.18", "next_site_eV": 1.61, "neighbours_there_Å": "N 2.27, N 2.29, Al 2.46, Al 2.51, N 2.55", "guest_moves_Å": 2.1, "film's_largest_move_Å": 1.6, "lesser_sites_passed": 2}, {"top_eV": 2.26, "neighbours_at_the_top_Å": "N 2.24, Al 2.45, N 2.45, Al 2.50, N 2.62, Al 2.81", "next_site_eV": 1.44, "neighbours_there_Å": "N 2.26, N 2.44, Al 2.63, N 2.67, Al 2.75, Al 2.79, Al 2.84, Al 2.86, Al 3.19", "guest_moves_Å": 2.7, "film's_largest_move_Å": 1.3, "lesser_sites_passed": 2}, {"top_eV": 3.53, "neighbours_at_the_top_Å": "N 2.07, N 2.13, N 2.17, Al 2.54, N 2.63", "next_site_eV": 2.83, "neighbours_there_Å": "N 2.17, N 2.20, N 2.23, N 2.28, Al 2.45, Al 2.53, N 2.65, N 2.65", "guest_moves_Å": 3.0, "film's_largest_move_Å": 1.2}, {"top_eV": 3.81, "neighbours_at_the_top_Å": "N 2.07, N 2.25, Al 2.41, N 2.53, Al 2.58, N 2.58, N 2.62, Al 2.65", "next_site_eV": 3.18, "neighbours_there_Å": "N 2.21, N 2.31, N 2.45, N 2.55, Al 2.61, Al 2.63, N 2.64", "guest_moves_Å": 3.6, "film's_largest_move_Å": 1.1, "lesser_sites_passed": 2}, {"top_eV": 3.58, "neighbours_at_the_top_Å": "N 2.18, N 2.25, N 2.36, Al 2.58, N 2.60, Al 2.82", "next_site_eV": 2.77, "neighbours_there_Å": "N 2.12, N 2.14, N 2.33, N 2.36", "guest_moves_Å": 1.7, "film's_largest_move_Å": 2.4, "lesser_sites_passed": 1}], "film's_bonds_changed_at_the_end": {"broken": {"Al–N": 9}, "made": {"Al–N": 7}}, "lasting_change_in_the_film_eV": 3.95}}, "cell 2": {"search": "6 paths that a learned potential proposed, 878 pulls and 32 bands met 182 sites and 64 converged saddles, in 22,727 force calls, of which the last 4,692 gained little or nothing.", "barrier_eV": {"r²SCAN": 2.81, "r²SCAN+rVV10": 2.87, "PBEsol": 2.79, "HSE06": 2.73, "DD-PBE0": 2.77}, "r²SCAN": {"lowest_site": {"film's_bonds_changed": {"broken": {"Al–N": 7}, "made": {"Al–N": 7}}, "neighbours_Å": "N 2.52, N 2.62, Al 2.65, Al 2.79, Al 2.83, Al 3.00, Al 3.19", "guest's_Bader_charge_e": -0.02, "cell's_moment_μB": 0, "highest_filled_level": {"over_the_film's_valence_edge_eV": 1.04, "share_on_the_guest": 0.32}, "film's_strain_energy_eV": 0.66, "atoms_within_3.6_Å_of_the_guest_xyz": "N 0.74 -2.22 0.93; N -0.74 0.81 -2.39; Al 1.62 1.19 1.73; N 1.51 -1.25 -1.94; Al -0.89 -2.62 -0.39; N 2.77 0.02 0.45; Al 0.25 2.28 -1.66; Al 0.00 -0.91 -2.83; Al 2.63 0.11 -1.43; N -0.19 2.10 2.25; N -2.36 -1.95 0.55; N -2.71 1.09 1.15; Al 0.63 -1.42 2.74; Al -1.44 2.68 0.96; N 2.08 1.97 -1.62; Al -1.59 0.92 2.77; Al -3.33 -0.39 0.12; Al 2.75 -1.76 0.83; N -1.29 -2.17 -2.26; N -1.13 -0.85 3.16; Al -2.47 1.57 -2.00; N -0.78 3.43 -0.68"}, "highest_top": {"distance_from_the_lowest_site_Å": 6.2, "film's_bonds_changed_since_then": {"broken": {"Al–N": 10}, "made": {"Al–N": 10}}, "neighbours_Å": "N 2.21, N 2.35, Al 2.45, Al 2.48, Al 2.98", "guest's_Bader_charge_e": -0.19, "cell's_moment_μB": 0, "highest_filled_level": {"over_the_film's_valence_edge_eV": 1.3, "share_on_the_guest": 0.24}, "film's_strain_energy_eV": 3.15, "atoms_within_3.6_Å_of_the_guest_xyz": "N 2.21 0.06 -0.10; N -1.60 1.32 -1.09; Al -2.40 0.32 0.36; Al 0.62 -2.33 0.60; Al 2.01 1.42 1.21; Al 1.99 0.43 -1.91; N 0.60 1.06 2.55; N 0.47 -0.45 -2.79; Al -1.22 0.35 -2.64; Al -0.57 -0.46 2.89; N -2.07 0.49 2.22; N -0.45 -2.96 -0.78; N 0.15 -2.12 2.46; N 1.31 2.95 0.36; Al -0.33 -2.16 -2.45; Al 0.40 3.06 -1.35; Al -1.07 1.98 2.57; Al 3.17 -1.33 0.60"}, "hops": [{"top_eV": 1.56, "neighbours_at_the_top_Å": "N 2.16, Al 2.33, N 2.46, Al 2.61, N 2.62, Al 2.94", "next_site_eV": 0.37, "neighbours_there_Å": "N 2.15, N 2.25, N 2.39, N 2.48, Al 2.69, N 2.73", "guest_moves_Å": 2.6, "film's_largest_move_Å": 2.9, "lesser_sites_passed": 2}, {"top_eV": 2.19, "neighbours_at_the_top_Å": "N 2.13, N 2.22, Al 2.44, N 2.66", "next_site_eV": 1.23, "neighbours_there_Å": "N 2.18, N 2.19, Al 2.47, N 2.63, Al 2.82", "guest_moves_Å": 0.5, "film's_largest_move_Å": 1.7}, {"top_eV": 2.04, "neighbours_at_the_top_Å": "N 2.19, N 2.26, N 2.28, Al 2.61, N 2.68, N 2.73", "next_site_eV": 1.02, "neighbours_there_Å": "N 2.14, N 2.26, N 2.27, N 2.60, N 2.69, Al 2.84", "guest_moves_Å": 0.7, "film's_largest_move_Å": 1.1, "lesser_sites_passed": 2}, {"top_eV": 2.81, "neighbours_at_the_top_Å": "N 2.21, N 2.35, Al 2.45, Al 2.48, Al 2.98", "next_site_eV": 0.95, "neighbours_there_Å": "N 2.17, N 2.31, Al 2.75, Al 2.81, Al 2.93", "guest_moves_Å": 3.6, "film's_largest_move_Å": 2.7, "lesser_sites_passed": 8}, {"top_eV": 2.76, "neighbours_at_the_top_Å": "N 2.20, N 2.38, Al 2.51, Al 2.55", "next_site_eV": 0.23, "neighbours_there_Å": "N 2.37, N 2.46, Al 2.52, N 2.58, Al 2.65, Al 2.74, Al 2.74, Al 3.05", "guest_moves_Å": 3.2, "film's_largest_move_Å": 1.8, "lesser_sites_passed": 2}, {"top_eV": 2.15, "neighbours_at_the_top_Å": "N 2.16, Al 2.38, N 2.52, Al 2.53, Al 2.77, Al 3.11", "next_site_eV": 2.06, "neighbours_there_Å": "N 2.40, Al 2.46, Al 2.52, N 2.58, N 2.69, Al 2.84, Al 2.85, Al 2.89", "guest_moves_Å": 4.1, "film's_largest_move_Å": 1.3}], "film's_bonds_changed_at_the_end": {"broken": {"Al–N": 14}, "made": {"Al–N": 13}}, "lasting_change_in_the_film_eV": 0.31}}, "cell 3": {"search": "7 paths that a learned potential proposed, 413 pulls and 17 bands met 133 sites and 44 converged saddles, in 13,773 force calls, of which the last 4,696 gained little or nothing.", "barrier_eV": {"r²SCAN": 3.73, "r²SCAN+rVV10": 3.74, "PBEsol": 3.68, "HSE06": 3.71, "DD-PBE0": 3.73}, "r²SCAN": {"lowest_site": {"film's_bonds_changed": {"made": {"Al–N": 1}}, "neighbours_Å": "N 2.34, N 2.62, Al 2.80, Al 2.84, Al 2.84, Al 2.92, Al 2.97, Al 3.03", "guest's_Bader_charge_e": -0.05, "cell's_moment_μB": 0, "highest_filled_level": {"over_the_film's_valence_edge_eV": 0.7, "share_on_the_guest": 0.32}, "film's_strain_energy_eV": 0.74, "atoms_within_3.6_Å_of_the_guest_xyz": "N -2.03 -0.93 -0.70; N -1.05 -1.01 2.18; Al -1.73 -2.05 0.78; Al -0.56 2.71 0.39; Al 1.43 1.44 -1.99; Al -0.70 -0.60 -2.69; N 2.74 0.46 -0.86; Al 0.54 -1.98 2.08; Al 2.31 -1.36 -1.29; Al 1.11 1.18 2.56; N 2.06 -0.79 2.11; N -2.08 2.15 -0.69; N -0.48 2.14 2.22; N 0.93 2.90 -0.84; Al -3.13 0.64 -0.34; Al -1.74 0.66 2.63; Al 3.10 0.38 0.93; N -0.14 1.12 -3.09; N 0.82 -1.71 -2.76; N -0.18 -3.24 0.96; N 2.44 2.02 1.63"}, "highest_top": {"distance_from_the_lowest_site_Å": 9.2, "film's_bonds_changed_since_then": {"broken": {"Al–N": 7}, "made": {"Al–N": 7}}, "neighbours_Å": "N 2.24, N 2.25, Al 2.46, N 2.54, N 2.72, Al 2.86", "guest's_Bader_charge_e": -0.0, "cell's_moment_μB": 0, "highest_filled_level": {"over_the_film's_valence_edge_eV": 0.86, "share_on_the_guest": 0.13}, "film's_strain_energy_eV": 6.7, "atoms_within_3.6_Å_of_the_guest_xyz": "N -0.44 2.18 -0.28; N 0.25 -1.79 1.34; Al 1.83 0.26 -1.62; N -1.67 0.65 1.79; Al -0.59 2.09 1.53; N 0.33 -0.16 -2.70; Al -1.06 -0.92 2.44; Al -1.78 1.68 -1.43; Al 2.27 -1.74 0.03; Al -0.06 -2.92 -0.20; N -2.46 -0.30 -1.75; Al -1.21 -1.20 -2.66; N -0.27 -2.71 -1.99; Al 0.51 2.99 -1.61; N 0.89 2.01 2.69; Al 1.73 -1.21 2.80; N 2.19 2.06 -1.93"}, "hops": [{"top_eV": 3.67, "neighbours_at_the_top_Å": "N 2.43, Al 2.45, N 2.52, N 2.57, Al 2.59, Al 2.60, N 2.64, Al 2.87", "next_site_eV": 1.6, "neighbours_there_Å": "N 2.18, N 2.27, Al 2.46, N 2.52, Al 2.53, Al 3.09", "guest_moves_Å": 4.1, "film's_largest_move_Å": 1.5, "lesser_sites_passed": 1}, {"top_eV": 3.47, "neighbours_at_the_top_Å": "N 2.14, Al 2.40, Al 2.45, N 2.46, Al 2.49, Al 2.66, Al 2.92", "next_site_eV": 1.44, "neighbours_there_Å": "N 2.12, N 2.24, N 2.29, N 2.42, Al 2.84", "guest_moves_Å": 5.0, "film's_largest_move_Å": 2.6, "lesser_sites_passed": 7}, {"top_eV": 2.35, "neighbours_at_the_top_Å": "N 2.17, N 2.34, N 2.42, N 2.47, Al 2.81", "next_site_eV": 1.7, "neighbours_there_Å": "N 2.23, N 2.50, Al 2.53, N 2.54, Al 2.77", "guest_moves_Å": 0.3, "film's_largest_move_Å": 1.4, "lesser_sites_passed": 1}, {"top_eV": 2.68, "neighbours_at_the_top_Å": "N 2.07, Al 2.45, N 2.50, Al 3.01", "next_site_eV": 1.21, "neighbours_there_Å": "N 2.18, N 2.32, N 2.45, N 2.60, Al 2.75", "guest_moves_Å": 0.1, "film's_largest_move_Å": 1.7, "lesser_sites_passed": 1}, {"top_eV": 2.47, "neighbours_at_the_top_Å": "N 2.12, Al 2.40, N 2.49, Al 2.62, Al 2.62, Al 2.71, Al 2.85", "next_site_eV": 1.92, "neighbours_there_Å": "N 2.24, Al 2.48, N 2.52, Al 2.53, N 2.54, N 2.68, Al 2.72, Al 2.76, Al 2.86", "guest_moves_Å": 2.0, "film's_largest_move_Å": 2.2, "lesser_sites_passed": 2}, {"top_eV": 3.73, "neighbours_at_the_top_Å": "N 2.24, N 2.25, Al 2.46, N 2.54, N 2.72, Al 2.86", "next_site_eV": 2.79, "neighbours_there_Å": "N 2.19, N 2.24, N 2.29, N 2.44, Al 2.60, Al 2.72", "guest_moves_Å": 2.8, "film's_largest_move_Å": 1.6, "lesser_sites_passed": 2}], "film's_bonds_changed_at_the_end": {"broken": {"Al–N": 8}, "made": {"Al–N": 6}}, "lasting_change_in_the_film_eV": 1.06}}}, "doubts": ["Some of these results are doubtful; see the notes after them."], "notes_on_the_results": {"doubts": ["At the highest top in cell 1, in r²SCAN, r²SCAN+rVV10, PBEsol, HSE06 and DD-PBE0, an electron lies in the film, away from the guest.", "In cell 1 the guest leaves the film damaged, so a lower way probably exists, which may be a collective one.", "In cell 2 the guest leaves the film damaged, so a lower way probably exists, which may be a collective one.", "In the single step over the highest top in cell 2, one of the film's atoms moves 0.9 Å, and the guest only 0.4 Å. That may be what frees the guest, or a lower chain may avoid it.", "In cell 3 the guest leaves the film damaged, so a lower way probably exists, which may be a collective one."]}, "run_times": ["further relaxations at one charge, in r²SCAN at the searches' cutoff, in our DFT code, 3 runs (109 atoms): 44 to 52 s each on one H100.", "a stretch of the search for hops, in r²SCAN at the searches' cutoff, in our DFT code, 8 runs (109 atoms): 253 to 1,349 s each on one H100.", "searches for saddles and their ends with a learned potential, and not DFT, 6 runs (109 atoms): 355 to 470 s each on one shared H100.", "saddles from proposed paths, in r²SCAN at the searches' cutoff, in our DFT code, 3 runs (109 atoms): 64 to 163 s each on one H100.", "bands that could complete a lower chain, in r²SCAN at the searches' cutoff, in our DFT code, 3 runs (109 atoms): 32 to 44 s each on one H100.", "single points in r²SCAN, with the search for lower states, in our DFT code, 12 runs (108 to 109 atoms): 89 to 531 s each on 8 vCPUs (AMD EPYC 9755).", "single points in r²SCAN, then r²SCAN+rVV10, then PBEsol, with the search for lower states, in our DFT code, 8 runs (109 atoms): 61 to 319 s each on 8 vCPUs (AMD EPYC 9755).", "single points in HSE06, then DD-PBE0, with the search for lower states, in our DFT code, 8 runs (109 atoms): 13 to 51 s each on one H100.", "relaxations of the film with the guest taken out, in r²SCAN at the searches' cutoff, in our DFT code, 3 runs (108 atoms): 217 to 347 s each on 4 vCPUs (AMD EPYC 9755)."]}